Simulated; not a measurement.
{"formula": "Ca2Ge3", "space_group": "Cmcm", "property": "relaxed structure and formation energy", "method": {"name": "r²SCAN", "program": "dft", "known_error": "On alloys and other crystals with few anions or none in our tests, it missed measured formation enthalpies by 0.05 eV per atom and volumes by 1.5% on average. Its competing phases and elements may have used any of our builds. Put on one zero, their energies agreed within 0.13 meV per atom in nine of ten, but about one magnetic run in fifty ended in another state."}, "notes": ["A learned potential took the relaxation's first steps, and DFT finished it. No distortion of lower symmetry was looked for, except any that an order of spins or orbitals brings, so the crystal may be unstable against one.", "The hull is built from a list of measured and predicted phases of these elements, in the same method. Most of those were relaxed by a learned potential and then loosely by DFT, which in a few left the potential's cell as it was.", "The states at the Fermi level are averaged over about 0.1 eV.", "A label such as Ca1 counts that element's sites, in the structure's order.", "The formation energy is relative to fcc Ca and diamond Ge.", "Our list of phases has no other structure of this formula, so none was compared."], "structure": {"cell": {"a": 4.436, "b": 27.255, "c": 3.984}, "sites": [["Ca", "4c", 0, 0.0763, 0.25], ["Ca", "4c", 0, 0.7968, 0.25], ["Ge", "4c", 0, 0.3753, 0.25], ["Ge", "4c", 0, 0.4726, 0.25], ["Ge", "4c", 0, 0.6827, 0.25]], "relaxed_in": "r²SCAN", "before_relaxation": {"source": "a calculated one from the Alexandria database", "space_group": "Cmcm", "cell": {"a": 4.423, "b": 27.468, "c": 4.048}, "sites": [["Ca", "4c", 0, 0.0767, 0.25], ["Ca", "4c", 0, 0.7963, 0.25], ["Ge", "4c", 0, 0.3756, 0.25], ["Ge", "4c", 0, 0.4726, 0.25], ["Ge", "4c", 0, 0.6825, 0.25]]}}, "values": {"formation_energy_eV_per_atom": -0.55, "energy_above_hull_meV_per_atom": 89, "cohesive_energy_eV_per_atom": 3.71, "band_gap_eV": 0.0, "states_at_fermi_level_per_eV_per_atom": 0.34, "unenhanced_sommerfeld_coefficient_mJ_per_K2_per_mol_of_atoms": 0.8, "density_g_per_cm3": 4.11, "volume_Å3_per_atom": 24.09, "magnetic_order": "none", "dimensions_of_bonding": 3, "is_polar": false, "nearest_neighbours_Å": {"Ge–Ge": 2.49, "Ca–Ge": 3.03}, "neighbours": {"Ca1": "12 Ge at 3.26 to 3.65 Å", "Ca2": "7 Ge (4 at 3.03, 2 at 3.08 and 1 at 3.11 Å)", "Ge1": "3 Ge (2 at 2.54 and 1 at 2.65 Å) and 6 Ca (2 at 3.08 and 4 at 3.26 Å)", "Ge2": "3 Ge (2 at 2.49 and 1 at 2.65 Å) and 6 Ca (4 at 3.27 and 2 at 3.59 Å)", "Ge3": "2 Ge at 2.54 Å (103° apart) and 7 Ca (4 at 3.03, 1 at 3.11 and 2 at 3.65 Å)"}, "shortest_distances_of_other_pairs_Å": {"Ca–Ca": 3.92}, "lowest_mixture_of_other_formulas": [{"formula": "CaGe2", "space_group": "R-3m", "share_of_atoms": 0.6, "formation_energy_eV_per_atom": -0.56, "structure_is_from": "the Materials Project"}, {"formula": "CaGe", "space_group": "Cmcm", "share_of_atoms": 0.4, "formation_energy_eV_per_atom": -0.757, "structure_is_from": "the Materials Project"}], "energy_above_that_mixture_meV_per_atom": 89}, "notes_on_the_results": {"notes": ["No moments survive from a start with parallel spins."]}, "run_times": {"relaxation_and_ground_state": ["The learned potential PET-MAD, first guess at the structure, which DFT may not use (10 atoms): 18 s on 4 vCPUs (AMD EPYC).", "r²SCAN single point, 4 runs (10 atoms): from 10 s (40 k-points, spin-polarised) to 27 s (360 k-points) on 4 vCPUs (AMD EPYC), summing to 71 s.", "r²SCAN relaxation, 2 runs (10 atoms): 12 s (168 k-points, 7 steps) and 17 s (360 k-points, 4 steps) on 16 vCPUs (AMD EPYC).", "r²SCAN single point with band energies (10 atoms, 168 k-points, bands at 175 k-points): 11 s on 16 vCPUs (AMD EPYC).", "Together these used 17 vCPU-minutes."]}}